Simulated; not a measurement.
{"formula": "RbLiPuCl6", "space_group": "P-31c", "property": "effective masses", "method": {"name": "r²SCAN+rVV10 without spin–orbit coupling or phonons, as the bare bands' conductivity masses, averaged over each edge's carriers at 300 K", "program": "The DFT code and BoltzTraP2 26.3.1"}, "notes": ["A carrier's mass is the harmonic mean over directions.", "The distance to the next band is the least at one k-point, among the states within 0.1 eV of the edge.", "The masses are averaged over magnetic domains.", "A density-of-states mass is that of one band with both spins which would hold as many carriers.", "The moments are held in their order, which a real crystal may have lost at 300 K. Another order, even of nearly the same energy, can halve or double a heavy mass.", "Values are capped at 50 mₑ. A heavier mass is only rough, and the interpolation's noise can make it far too light.", "In reality an actinide's 5f bands are much changed by spin–orbit coupling and by correlation, which are left out, so the figures for any edge that is made of them are only a rough guide.", "The remaining notes are on the crystal's structure and ground state.", "A partly filled 5f shell has several states in r²SCAN, and a calculation can end in one that is up to 0.1 eV per atom above the lowest, with another gap and another ranking of the magnetic orders.", "r²SCAN puts the filled 5f levels of plutonium too high and the empty ones too low, so the real gap may be much wider than r²SCAN's, as it was by 1.5 to 2 eV in our tests of three dioxides.", "r²SCAN+rVV10 can choose the wrong magnetic order, or give one to a crystal that really has none."], "caution": "Some of these results are doubtful; see the notes after them.", "values": {"electron_mass_mₑ": "over 50", "electron_masses_by_direction_mₑ": {"in the ab plane": "over 50", "along c": "over 50"}, "electron_density_of_states_mass_mₑ": 21, "effective_density_of_conduction_states_at_300_K_per_cm3": 2.4e+21, "conduction_bottom_at": "M", "distance_to_the_next_conduction_band_of_its_spin_eV": 0.0, "distance_to_the_conduction_bottom_of_the_other_spin_eV": 1.03, "hole_mass_mₑ": 27, "hole_masses_by_direction_mₑ": {"in the ab plane": 21, "along c": "over 50"}, "hole_density_of_states_mass_mₑ": 7.3, "effective_density_of_valence_states_at_300_K_per_cm3": 4.9e+20, "valence_top_at": "Γ", "distance_to_the_next_valence_band_of_its_spin_eV": 0.0, "distance_to_the_valence_top_of_the_other_spin_eV": 0.76}, "structure": {"cell": {"a": 6.701, "c": 14.197}, "sites": [["Rb", "2b", 0, 0, 0], ["Li", "2c", "1/3", "2/3", 0.25], ["Pu", "2d", "2/3", "1/3", 0.25], ["Cl", "12i", -0.0047, 0.3664, 0.6466]], "relaxed_in": "r²SCAN+rVV10", "starting_structure": "a calculated one from the Alexandria database"}, "ground_state": {"method": "r²SCAN+rVV10", "program": "dft", "energy_above_hull_meV_per_atom": 27, "magnetic_order": "ferromagnetic", "kind_of_order_is_decided_in_this_method": false}, "notes_on_the_results": {"notes": ["Electrons, whose edge lies at M: 150 mₑ in the ab plane and 780 along c, with a harmonic mean of 210. Their density-of-states mass, that of one band with both spins which would hold as many carriers as all their valleys do, is 20.8 mₑ. At the edge's own wavevector, the next band of its spin lies 0.01 eV higher. Among the states within 0.1 eV of the edge, that vertical distance falls to zero. The other spin's edge lies about 1.03 eV higher.", "Holes, whose edge lies at Γ: 21.0 mₑ in the ab plane and 58 along c, with a harmonic mean of 26.6. Their density-of-states mass, that of one band with both spins which would hold as many carriers as all their valleys do, is 7.29 mₑ. At the edge's own wavevector, the next band of its spin lies 0.05 eV lower. Among the states within 0.1 eV of the edge, that vertical distance falls to zero. The other spin's edge lies about 0.76 eV lower.", "HSE06 puts the valence top at M, so the holes' masses may differ from these.", "The gap of these bands, 1.30 eV, is well under HSE06's, 2.91, so their edges may be other states than the real ones, or have other shapes.", "The remaining notes are on the crystal's structure and ground state.", "The ground state's moments on plutonium are the spins alone, without the orbital moments that spin–orbit coupling brings. The real moments on plutonium, and their order, may be quite different, or they may vanish.", "The magnetic order is undecided, since the lowest states are too close to rank with confidence.", "A distortion to a lower symmetry strains the crystal by up to 1.3% and shifts atoms by up to 0.06 Å, which is averaged out in the structure that is given."], "on_the_method": {"known_error": "We have no test on magnets or on bands as narrow as its electrons' and holes', whose masses depend strongly on the functional, and whose real carriers often hop as small polarons."}}, "run_times": {"this_property": ["r²SCAN+rVV10 single point with band energies, 4 runs (18 atoms, 75 k-points, spin-polarised): from 2.2 min (bands at 54 k-points) to 3.8 min (bands at 320 k-points) on 16 vCPUs (Intel Xeon), summing to 12 min.", "BoltzTraP2, band interpolation and Boltzmann transport (18 atoms, 14 bands, 53 irreducible k-points): 3 s on 4 vCPUs (AMD EPYC).", "Together these used 3.3 vCPU-hours."]}}